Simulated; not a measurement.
{"formula": "LaMn2O5", "space_group": "Pbam", "property": "refractive index and optical absorption", "method": {"name": "r²SCAN+U by independent particles, moved to HSE06's gap, without excitons, local fields, phonons or spin–orbit coupling", "program": "dft", "known_error": "We have no test on magnets, and in our tests on 54 other crystals with direct gaps over 1.2 eV, it missed the refractive index measured below the gap by 3% on average."}, "notes": ["In a magnet one shift for all transitions is crude, and those within an ion's own shell, which colour many such crystals, are missing. Its magnetic order, with its orbitals, has less symmetry than the given structure, and so adds to any difference between polarisations. Domains, or warmth, would average that part out. r²SCAN+U misplaces the f levels of La, so the transitions from or to them are unreliable.", "The onsets share the error of HSE06's gap. In our tests on 44 magnetic insulators of 3d metals, HSE06 missed the measured gap, mostly an edge of absorption, by 0.7 eV on average, and was usually too wide.", "The remaining notes are on the crystal's structure and ground state.", "In our tests on oxides, the gap in r²SCAN with a U missed measured ones by 0.5 eV on average, and was about as often too wide as too narrow.", "r²SCAN+U can choose the wrong magnetic order, or give one to a crystal that really has none."], "structure": {"cell": {"a": 7.695, "b": 8.715, "c": 5.744}, "sites": [["La", "4g", 0.1462, 0.3268, 0], ["Mn", "4e", 0, 0, 0.2594], ["Mn", "4h", 0.0886, 0.6485, 0.5], ["O", "4f", 0, 0.5, 0.281], ["O", "4g", 0.1524, 0.0499, 0], ["O", "4h", 0.1507, 0.061, 0.5], ["O", "8i", 0.0942, 0.7946, 0.2524]], "relaxed_in": "r²SCAN+U (U = 1.7 eV on Mn)", "starting_structure": "a calculated one from the Materials Project"}, "values": {"refractive_index_at_long_wavelengths": 2.25, "electronic_permittivity": 5.06, "refractive_index_at_589_nm": 2.35, "refractive_index_at_589_nm_by_polarisation": {"along a": 2.23, "along b": 2.41, "along c": 2.41}, "birefringence_at_long_wavelengths": 0.158, "birefringence_at_589_nm": 0.178, "abbe_number": 16, "onset_of_direct_absorption_at_1_per_μm_eV": 3.39, "onset_above_band_gap_eV": 0.21, "onset_of_direct_absorption_at_10_per_μm_eV": 3.75, "direct_absorption_at_589_nm_per_μm": 0, "efficiency_of_an_ideal_solar_cell_0.5_μm_thick_by_direct_absorption_percent": 2.0}, "ground_state": {"method": "r²SCAN+U", "program": "dft", "energy_above_hull_meV_per_atom": 0, "magnetic_order": "antiferromagnetic"}, "notes_on_the_results": {"notes": ["Every transition is moved up by 1.27 eV, which makes the least direct gap 3.20 eV, as in HSE06. The band gap in HSE06 is 3.17 eV, and without phonons nothing is absorbed between the two.", "The transition across r²SCAN+U's least direct gap is weak: its Kane energy 2|p|²/m is 0.02 eV, as a mean over polarisations (0.00 along a, 0.00 along b and 0.05 along c). That is summed over the 2 transitions within about 0.03 eV of the lowest. The first transition at that point whose mean Kane energy is 1 eV or more lies 2.04 eV higher.", "Some polarisation reaches 1 per μm at 3.32 eV, and at 3.62 eV all of them do, a spread of 0.30 eV. By axis, it is first reached at 3.45 eV along a, 3.62 eV along b and 3.32 eV along c.", "Up to 10 eV, the mean ε₂, smoothed, has peaks of 5.7 at 5.3 eV and 6.1 at 5.9 eV.", "Sunlight (AM1.5G) offers 1.1 mA/cm² above the band gap of 3.17 eV, of which a film 500 nm thick on a mirror, with no reflection at its front, absorbs 0.8. With only the radiative loss of a perfect absorber with that gap, a film's efficiency would be 2.0%."]}, "run_times": {"this_property": ["HSE06 single point with band energies (64 atoms, 8 k-points, bands at 6 k-points, spin-polarised): 4.1 min on 32 vCPUs (AMD EPYC).", "r²SCAN+U single point with independent-particle optics (64 atoms, 60 k-points, 349 empty bands, spin-polarised): 79 min on 32 vCPUs (AMD EPYC).", "r²SCAN+U single point with independent-particle optics (64 atoms, 60 k-points, 1 k-point for the optics, 263 empty bands, spin-polarised): 4.7 min on 16 vCPUs (AMD EPYC).", "Together these used 46 vCPU-hours."]}}